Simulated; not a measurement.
{"film": "amorphous In–Ga oxide (In:Ga = 1:1)", "defect": "one added Cl", "series": "Added Cl atoms in amorphous In–Ga oxide (In:Ga = 1:1), from site to site", "method": "Plane-wave PAW DFT in our DFT code, at the one k-point (¼, ¼, ¼) and at the film's own fixed lattice. r²SCAN found the structures, with the middle of a smooth cutoff at 330 eV in the searches and then at 540 eV. HSE06, DD-PBE0 and HISS are single points at those structures, at 510 eV. DD-PBE0 has 1/ε∞ = 0.275 of exact exchange, by the film's calculated ε∞, and HISS is a double range-separated hybrid. An even number of electrons was relaxed without spin, and then tested for a lower magnetic state in r²SCAN, but not in the hybrids. \"HSE06, relaxed\" is no single point, but has each structure converged again in HSE06. At each charge DFT relaxed starting structures about the site. Where a first round of those gave a form of the wanted sort, with an even number of electrons, a learned potential proposed more. The lowest form of that sort was taken, which needn't be the lowest in the cell. Where hops were searched, it then settled, step by step, into any lower minimum that it reaches with its charge kept, either over less than 0.2 eV or, if that minimum is no hop away, by a way no higher than its lowest hop. The film wasn't annealed about it. Only the ion Cl⁻ was searched, between the film's atoms or in the place of an O that it pushes out. The first starts lay within about 3.5 Å of the chosen O, and were followed wherever they relaxed to. A formation energy has the Fermi level at the same method's conduction edge, counts Cl from ½Cl₂ at rest, and has Kumagai and Oba's correction for a charge's images. The edges are from a 2×2×2 mesh through Γ. Electrons that spread over more than a quarter of the atoms are the band's, and give no value. Atoms' charges and spins, lengths and harmonic wavenumbers are r²SCAN's, the last with all but the defect's own atoms held. A free energy adds the ideal gases, those atoms' modes and an O₂'s spin states, less the chosen O's three modes for each O of the film that those atoms include or replace, and no other change in the film's vibrations or edges. To see whether the glass itself had relaxed, each of r²SCAN's forms was undone and relaxed, which can miss a gain. A form one hop away wasn't, and may include one. It's the end of a hop that was recorded, and others may end lower. In, Ga and Zn count as bonded to O, F or N within 2.65, 2.35 and 2.5 Å, and to Cl within 0.35 more. Two anions are bonded within 2.1 Å, or 2.3 with Cl. A metal's count of O leaves out an added O₂. Its bond to O is broken or made if it passes that length by 0.15 Å on both sides. Coordinates are in Å from the middle of the defect's anions, or from the O that has most of a lone hole, as are a form's distances to the chosen site and to other forms. The film's change leaves out any atom that is added or taken out, with its bonds.", "film's_making": "The film is modelled by 8 cubic, periodic and stoichiometric cells of 180 atoms, with no surface and no hydrogen of their own. A learned potential cooled each from a melt, at 10 K/ps from 1,900 to 700 K, at no pressure. r²SCAN relaxed the cells to zero pressure, though a cube keeps a shear stress of about 1 GPa, and aged them: it put a vacancy (neutral, and +2) or a proton at each O, or a hydride beside each metal atom, relaxed, undid that and relaxed again, and kept any form that was over 0.04 eV lower with no O–O or metal–metal bond. A wider search can still find lower ones. A sputtered or ALD film isn't made so, and its structure may differ.", "known_errors": "At 30 sites of ten such defects in three compositions, r²SCAN's search was repeated with up to twice the starts and other random shakes. Of their 55 forms, 51 kept their energy within 0.05 eV. The other four differed by 0.3 to 0.5 eV (20 to 35% of r²SCAN's mean gap), two each way, so a search can miss a lower form. In cells four times as large, relaxed again in r²SCAN at the lower cutoff and with no new search, 55 formation energies moved by 0.13 eV, and 39 levels by 0.12 (root mean squares; both about 9% of that gap). Those of charged added O, of two holes and of two trapped electrons moved by up to 0.5. At the same structures, 16 r²SCAN levels differed in VASP by 0.04 eV, and 47 formation energies by 0.08 (root mean squares; 3 and 6% of that gap).", "lab_check": "No energy or level of this defect in an amorphous film was compared with a measurement, so those and their trends with composition are unchecked. In crystals, the enthalpies of making ZnCl₂, GaCl₃ and InCl₃ from their metals' oxides and Cl₂, with O₂ given off, were compared with measured ones, at 298 K and with r²SCAN's harmonic modes. HSE06's were 0.06 eV off for each Cl (a root mean square; 25% of these small enthalpies), within our bar of 0.2 eV, r²SCAN's 28%, DD-PBE0's 24% and HISS's 9%. HSE06's changes between metals were off by 12% of the measured changes, within our bar of 50%. None has dispersion, which would lower these open crystals, so errors may cancel there. HSE06's gap of amorphous InGaZnO₄ is 21% under measured ones, and DD-PBE0's and HISS's are 8 to 9% over.", "cell": {"atoms": "In36 Ga36 O108", "side_Å": 13.23, "film's_density_g/cm³": 6.02}, "site": "cell 6, site 79, an O that was chosen at random, apart from its cell's others", "cell's_gap_eV": {"r²SCAN": 1.8, "HSE06": 2.84, "DD-PBE0": 3.78, "HISS": 3.79, "HSE06, relaxed": 2.9}, "calculated_static_permittivity_in_the_correction": 12.9, "charges": [{"charge": "−1", "starting_structures": "45", "it_is": "a chloride ion", "its_anions": [{"atom": "Cl", "its_metals_(and_how_many_O_each_has)": "In at 2.59 Å (5 O), In at 2.60 Å (4 O), In at 2.78 Å (6 O)", "Bader_charge_e": -0.69}], "from_the_chosen_site_Å": 3.42, "film's_change": {"furthest_move": "O by 0.81 Å", "move_over_0.5_Å": "2 O", "bonds_made": "2 In–O"}, "atoms_within_3.5_Å_xyz": "Cl 0.00 0.00 0.00; In -1.57 2.03 0.33; In -0.28 -1.57 2.04; O 1.31 0.31 -2.33; In 2.71 0.05 -0.59; O 0.67 -2.78 0.70; O 0.03 2.58 1.56; O -2.39 0.68 1.74; O -1.25 -1.65 -2.24; O -2.10 -2.06 0.88; O 2.59 0.62 1.58; Ga 1.04 2.19 -1.96; O 0.21 0.04 3.15; O -0.68 2.63 -1.64; Ga 1.24 1.50 2.51; Ga 0.05 -0.79 -3.17; O 2.38 2.13 -0.78; In -0.93 -3.09 -0.70; Ga -3.23 -0.58 0.59; O -3.16 0.99 -0.77", "its_own_atoms'_wavenumbers_cm⁻¹": [273, 237, 173], "formation_energy_eV": {"r²SCAN": -0.62, "HSE06": -0.55, "DD-PBE0": -1.03, "HISS": -1.26, "HSE06, relaxed": -0.58}, "of_which_the_images'_correction_in_r²SCAN_eV": 0.1, "to_add_for_a_free_energy_eV": {"against": "1 bar of Cl₂", "100 °C": 0.36}}], "note_on_the_runs": "A run of rough relaxations has up to four, with the time of all and the steps of the longest.", "run_times": ["rough r²SCAN relaxations of a search, in our DFT code, 13 runs (180 to 181 atoms): 94 to 1,832 s each on 4 vCPUs (AMD EPYC, Intel Xeon).", "relaxations with a learned potential, and not DFT (181 atoms): 9 s on one shared H100.", "r²SCAN relaxation and single point, in our DFT code, 2 runs (180 to 181 atoms): 306 to 689 s each on 8 vCPUs (AMD EPYC, Intel Xeon).", "single points in HSE06, DD-PBE0, HISS, with the search for lower states, in our DFT code (181 atoms): 59 s on one H100.", "HSE06 relaxation and single point, in our DFT code (181 atoms): 34 s on one H100.", "r²SCAN force constants by finite differences, in our DFT code, 2 runs (180 to 181 atoms): 250 to 290 s each on 8 vCPUs (AMD EPYC).", "the molecule Cl₂ in each method, with its modes, in our DFT code (2 atoms): 314 s on 8 vCPUs (Intel Xeon).", "rough r²SCAN relaxations of a search, in our DFT code (180 atoms): 53 s on 8 vCPUs (AMD EPYC).", "single points in HSE06, DD-PBE0, HISS, with the search for lower states, in our DFT code (180 atoms): 57 s on one H200.", "HSE06 relaxation and single point, in our DFT code (180 atoms): 28 s on one H200.", "single points in r²SCAN, HSE06, DD-PBE0, HISS, with the search for lower states, in our DFT code (180 atoms): 139 s on one H200.", "single points in HSE06, with the search for lower states, in our DFT code (180 atoms): 39 s on one H200."]}